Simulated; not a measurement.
{"property": "capture of carriers at a defect's level", "host": "bixbyite In₂O₃", "formula": "In2O3", "space_group": "Ia-3", "defect": "Al on a site of In next to Mg on a site of In", "symbol": "Al_In–Mg_In", "level": "(0/-1)", "lies_on": "site 1 of In's 2 kinds (6 O at a mean 2.18 Å in the crystal) and site 2 of In's 2 kinds (6 O at a mean 2.19 Å in the crystal)", "series": ["Capture at the levels of Al_In–Mg_In in bixbyite In₂O₃", "Capture at the (0/-1) level of Al_In in bixbyite In₂O₃, alone and with a neighbouring defect", "Capture at the (0/-1) level of Mg_In in bixbyite In₂O₃, alone and with a neighbouring defect"], "method": "Every value is calculated by DFT, and not measured, in our plane-wave PAW DFT code. Each is under its method's name: the screened hybrid HSE06; DD-r²SCAN, which is r²SCAN with a share of 1/ε∞ = 0.232 of unscreened exact exchange; the middle-range hybrid HISS; or plain r²SCAN, whose gap is too narrow. The cell has 160 sites, on r²SCAN's lattice, with one mean-value k-point and smooth cutoffs centred on 510 eV (HSE06 and HISS) and 540 eV (DD-r²SCAN and r²SCAN). Each charge's start came from a search of many sites, shapes and spins in r²SCAN and HSE06, on an earlier build. HSE06 relaxed those starts. To find two states that a downhill path joins, one charge's structure is then given the other charge and relaxed. Each method relaxed both states at those spins, and followed each along the line through the minima, with closed shells kept unpolarised. Lower electronic states were searched for at both minima's structures, and not at the other points. The points take a looser SCF tolerance than the default, which moved a test's energy by under 0.2 meV. Where the carrier leaves its orbital on the defect, the difference of the two curves is extended as a straight line. Levels have Kumagai and Oba's correction (Phys. Rev. B 89, 195205), and count from that method's own band edges. The ions beyond the cell are added, as a second vibration that a point charge displaces, to the relaxation energies, Huang–Rhys factors, light, barriers and cross-sections. Cross-sections follow Alkauskas, Yan and Van de Walle (Phys. Rev. B 90, 075202), on each method's anharmonic curves. All take HSE06's electron–phonon coupling with the bands within 26 meV of the edge, uncorrected for the cell's charge, and a point charge's Sommerfeld factor at HSE06's harmonic mean mass. That analysis is by our own code. There is no spin–orbit coupling, dispersion term, vibrational entropy or narrowing of the gap by vibrations.", "lab_check": {"result": "This kind missed most of the marks that were set before it was compared with measurements. Only its levels passed. The figures are HSE06's, mostly for Si, Ge and GaN, and no gate oxide or silicon nitride was checked.", "levels": "Passed in HSE06 and DD-r²SCAN, and missed in the other two. 55 of 57 were found, and missed by 0.13 eV on average (10% of the gap), and by up to 0.67. DD-r²SCAN's missed by 0.13, HISS's by 0.18 and r²SCAN's by 0.28. Differences within a host missed by 0.14 eV, which is 90% of their mean size, though those over 0.2 eV had the right sign in 93% of pairs. The only three in oxides (Ga₂O₃ and ZnO) were all about 0.4 eV too shallow (34 to 71% of their depth). HSE06's gaps of GaN and AlN are 8% too narrow, and the other hybrids' 5 to 16% too wide. Oxides' gaps may be further off.", "relaxation_energies": "Missed. 20 were too large by 0.17 eV on average (53% of the measured mean), as an offset and not a factor, and the other hybrids' were larger still. In GaN about 0.07 eV of that comes from how the measured ones are defined. Changes within a host were good to 28%, and those over 0.1 eV had the right sign in 96% of pairs. Ten phonon energies were 37% too low, largely as they leave out the ions beyond the cell.", "light": "Missed. All 16 energies were too low, by 0.45 eV on average (17%; DD-r²SCAN's missed by 12% and HISS's by 11%) and by up to 1.3 in ZnO, though changes over 0.2 eV within a host all had the right sign. Ten widths in GaN were within 11% on average, but their order was unreliable.", "cross_sections": "Missed badly. 30 of 44 got a value. The 16 that release under three times their relaxation energy were off by a median factor of 10, and by up to 10⁵. The other 14 were off by a median factor of about 6,000, and by up to 10¹⁰ or more, nearly all too low, as were all 7 at attractive centres.", "barriers": "Missed. The cross-sections' own had a value for only 11, which missed by 0.02 eV on average, or as much as their size. Of the 16 classical barriers on the curves, 8 were under 0.1 eV, and the rest were 0.12 to 2.3 eV. So a high barrier or a small cross-section here doesn't show that the real capture is slow."}, "known_error": "A random sample, of 69 levels of 25 defects, was repeated in HSE06 in a cell about twice as large, at one k-point. In gaps over 2 eV the levels moved by 0.3% of the gap on average, the relaxation energies by 1.5% of their mean and the barriers by 5% of theirs. In narrower gaps those were 1.3%, 7% and 27%, the last mostly in a few cases. Cross-sections typically moved under twofold, but at worst by over 10⁵ (in Ge). By the later, fuller set of those repeats, about one in nine distances between the minima, and one in seven Huang–Rhys factors, moved by 10% or more. Searching 26 crossings in all coordinates changed their barriers by about 20% of their mean, and lowered 5 by over 0.1 eV. In a small cell, VASP's HSE06 repeated 172 sums of the two relaxation energies to 0.3% of their mean in the wider gaps, and to 0.5% in the narrower. In one more it ended in another electronic state, and was 55% higher. A barrier that rests on an extended curve is rough. Searching 61 defects again, with three times the random moves, found a lower state at 7 of their 183 stable charges (4%).", "definitions": "Q is the mass-weighted distance along the straight line from the higher charge's minimum (x = 0) to the lower's (x = 1). A charge's relaxation energy is its energy at the other's structure above its own minimum. Its phonon energy is from the cell's curvature along Q about that minimum, and its Huang–Rhys factor counts the phonons in its relaxation. A barrier on the curves is the least classical energy at which the two states meet, with the carrier at its band's edge. Tunnelling or a crossing off the line can make a real activation energy far lower, and a repulsive centre's field adds to it. Marcus's is (released − λ)²/4λ, for the mean relaxation energy λ, where the two are within twofold. A capture is inverted if it releases more than the final charge's relaxation energy. Light's energies are vertical ones, between the level and that band's edge. They're given where they lie in the gap and both charges keep the carrier on the defect, and don't show that it glows. A width is at half height, for a Gaussian. It takes one vibration along the line for all those in the cell, and so is narrower than they would give wherever soft and stiff ones both take part. A cross-section is for direct capture by many phonons alone, into one final structure, and is the coefficient over √(3kT/m), with the density-of-states mass. It leaves out capture through excited or hydrogen-like states, other vibrations, Auger capture and light, so a real one can be far larger. The carrier is taken to be in its band, though many oxides trap holes by themselves. A host's atom between the sites, with an empty site beside it, has sometimes just swung aside by about 1 Å, with its bonds whole. A small v is a vacancy.", "notes_with_values_in_HSE06_unless_they_name_another_method": ["In this host HSE06 traps a hole with no defect, about 0.12 eV from its band's edge. So a defect binds one only by as much as its level is deeper than that.", "Some of these results are doubtful; see the notes after them."], "band_gap_eV": {"HSE06": 2.6, "DD-r²SCAN": 3.52, "HISS": 3.55, "r²SCAN": 1.67}, "level_above_valence_band_eV": {"HSE06": 0.95, "DD-r²SCAN": 1.5, "HISS": 1.45, "r²SCAN": 0.38}, "distance_between_the_minima_u½Å": {"HSE06": 2.88, "DD-r²SCAN": 3.06, "HISS": 3.18, "r²SCAN": 2.18}, "longest_move_of_an_atom_Å": {"HSE06": 0.21, "DD-r²SCAN": 0.25, "HISS": 0.25, "r²SCAN": 0.14}, "part_of_each_relaxation_energy_from_ions_beyond_the_cell_eV": 0.22, "states": [{"charge": 0, "net_spin_μB": 1, "structure_in_HSE06": "One Al lies on a 6-fold site of In, with 6 O at 1.92 to 2.03 Å. One Mg lies on a 6-fold site of In, with 6 O at 2.01 to 2.61 Å. Those two atoms are 3.55 Å apart.", "relaxation_is_a_rough_one_from_an_extended_curve_in": "HSE06 and r²SCAN", "relaxation_energy_eV": {"HSE06": 0.96, "DD-r²SCAN": 1.11, "HISS": 1.31, "r²SCAN": 0.59}, "phonon_energy_meV": {"HSE06": 30, "DD-r²SCAN": 32, "HISS": 33, "r²SCAN": 27}, "Huang_Rhys_factor": {"HSE06": 28.0, "DD-r²SCAN": 31.0, "HISS": 36.0, "r²SCAN": 17.0}}, {"charge": -1, "net_spin_μB": 0, "structure_in_HSE06": "One Al lies on a 6-fold site of In, with 6 O at 1.94 to 2.05 Å. One Mg lies on a 6-fold site of In, with 6 O at 2.09 to 2.29 Å. Those two atoms are 3.25 Å apart.", "relaxation_energy_eV": {"HSE06": 1.25, "DD-r²SCAN": 1.39, "HISS": 1.49, "r²SCAN": 0.9}, "phonon_energy_meV": {"HSE06": 34, "DD-r²SCAN": 34, "HISS": 35, "r²SCAN": 36}, "Huang_Rhys_factor": {"HSE06": 33.0, "DD-r²SCAN": 37.0, "HISS": 40.0, "r²SCAN": 22.0}}], "electron_capture": {"reaction": "Al_In–Mg_In(0) + e⁻ → Al_In–Mg_In(-1)", "centre": "neutral", "energy_released_eV": {"HSE06": 1.66, "DD-r²SCAN": 2.02, "HISS": 2.1, "r²SCAN": 1.28}, "barrier_on_the_curves_eV": {"HSE06": 0.03, "DD-r²SCAN": 0.08, "HISS": 0.07, "r²SCAN": 0.03}, "Marcus's_barrier_eV": {"HSE06": 0.07, "DD-r²SCAN": 0.12, "HISS": 0.09, "r²SCAN": 0.1}, "emitted_light_eV": {"HSE06": 0.41, "DD-r²SCAN": 0.63, "HISS": 0.61, "r²SCAN": 0.38}, "absorbed_light_that_frees_the_carrier_eV": {"DD-r²SCAN": 3.12, "HISS": 3.41}, "doubts_on_the_cross_section": "In HSE06 the curves cross close to the minimum at which the coupling was taken, where a coupling that is linear in the move vanishes, so the cross-section may be off tenfold or more, mostly by being too small.", "direct_multiphonon_cross_section_at_300_K_cm²": {"HSE06": 2.8e-18, "DD-r²SCAN": 1.3e-18, "HISS": 1.5e-18, "r²SCAN": 3e-18}, "its_range_among_the_hybrids_in_decades": 0.3, "in_HSE06": {"coupling_eV_per_u½Å": 0.0054, "coupling_taken_at": "Al_In–Mg_In(0)", "Sommerfeld_factor_at_300_K": 1.0, "coefficient_at_300_K_cm³_per_s": 6.9e-11, "cross_section_cm²": {"150 K": 2.5e-18, "450 K": 2.9e-18}, "its_activation_energy_near_300_K_eV": 0.0}}, "hole_capture": {"reaction": "Al_In–Mg_In(-1) + h⁺ → Al_In–Mg_In(0)", "centre": "attractive", "energy_released_eV": {"HSE06": 0.95, "DD-r²SCAN": 1.5, "HISS": 1.45, "r²SCAN": 0.38}, "barrier_rests_on_an_extended_curve_in": "HSE06, DD-r²SCAN, HISS and r²SCAN", "barrier_on_the_curves_eV": {"HSE06": 0.0, "DD-r²SCAN": 0.02, "HISS": 0.0, "r²SCAN": 0.02}, "Marcus's_barrier_eV": {"HSE06": 0.01, "DD-r²SCAN": 0.01, "HISS": 0.0, "r²SCAN": 0.04}, "emitted_light_eV": {"DD-r²SCAN": 0.4, "HISS": 0.14}, "absorbed_light_that_frees_the_carrier_eV": {"HSE06": 2.2, "DD-r²SCAN": 2.89, "HISS": 2.94, "r²SCAN": 1.29}, "doubts_on_the_cross_section": "A value over 8.5e-15 cm² passes what s-wave scattering allows at 300 K, so it only shows that the capture is very fast.", "direct_multiphonon_cross_section_at_300_K_cm²": {"HSE06": 3.4e-13, "DD-r²SCAN": 1.9e-13, "HISS": 3.3e-13, "r²SCAN": 1.1e-13}, "its_range_among_the_hybrids_in_decades": 0.3, "in_HSE06": {"coupling_eV_per_u½Å": 0.013, "coupling_taken_at": "Al_In–Mg_In(0)", "Sommerfeld_factor_at_300_K": 33.0, "coefficient_at_300_K_cm³_per_s": 1.8e-06, "cross_section_cm²": {"150 K": 7.9e-13, "450 K": 2e-13}, "its_activation_energy_near_300_K_eV": -0.03}}, "agreement_between_methods": {"the_level_lies": {"in the gap's lower half": "HSE06, DD-r²SCAN, HISS and r²SCAN"}, "the_lower_barrier_on_the_curves_is": {"neither, within 0.05 eV or both too high": "HSE06 and r²SCAN", "the hole's": "DD-r²SCAN and HISS"}, "the_electron's_capture_is": {"inverted": "HSE06, DD-r²SCAN, HISS and r²SCAN"}, "the_hole's_capture_is": {"not inverted": "HSE06 and r²SCAN", "inverted": "DD-r²SCAN and HISS"}, "range_of_λ_among_the_hybrids_as_percent_of_its_mean": 24}, "atoms_in_HSE06": {"orbital_that_takes_the_carrier": "By Löwdin's projections at x = 0.5 and one k-point, which can make like atoms differ, it has 58% on O3 (mostly p), 17% on O2 (mostly p) and 6% on O11 (mostly p), and 3% on the half of the atoms that is furthest from the defect.", "bonds_and_near_distances_that_change_most_Å_from_0_to_-1": ["O3–Mg1 2.611 → 2.232", "O3–In1 2.354 → 2.195", "O6–Mg1 2.013 → 2.149", "O1–Al1 1.917 → 2.041", "O3–In2 2.259 → 2.134", "In3–O2 2.245 → 2.129"], "columns": "atom | place at x = 0, in Å from the defect's middle | move to x = 1, in Å | moments at x = 0 and 1, in μB | Bader charges likewise", "nearest_atoms": ["Al1 | -1.16 -0.02 1.35 | 0.08 -0.05 -0.11 | 0.01 0.00 | 2.58 2.58", "Mg1 | 1.16 0.02 -1.35 | -0.12 -0.08 0.11 | 0.00 0.00 | 1.75 1.76", "O1 | -1.95 1.24 2.56 | 0.00 -0.01 -0.01 | 0.00 0.00 | -1.43 -1.40", "O2 | 0.16 1.05 0.43 | 0.01 0.15 0.04 | 0.13 0.00 | -1.42 -1.48", "O3 | -0.47 -1.40 0.12 | 0.17 0.05 -0.12 | 0.74 0.00 | -0.95 -1.48", "O4 | -2.42 -1.33 2.13 | 0.00 -0.02 -0.02 | 0.02 0.00 | -1.41 -1.40", "O5 | -2.42 0.76 0.00 | 0.03 -0.01 -0.02 | 0.00 0.00 | -1.40 -1.41", "O6 | 2.64 0.91 -2.38 | -0.03 -0.02 0.02 | 0.00 0.00 | -1.39 -1.37", "O7 | 0.16 -0.90 2.60 | -0.01 0.01 -0.02 | 0.00 0.00 | -1.40 -1.41", "O8 | 2.50 -1.02 -0.16 | 0.07 0.01 -0.01 | 0.01 0.00 | -1.38 -1.38", "O9 | -0.11 1.33 -2.42 | -0.03 -0.01 0.01 | 0.00 0.00 | -1.38 -1.37", "O10 | 0.33 -1.41 -2.71 | -0.01 -0.01 -0.07 | 0.01 0.00 | -1.37 -1.37", "In1 | 1.42 -2.19 1.28 | -0.07 0.02 -0.09 | 0.00 0.00 | 1.96 1.96", "In2 | -1.13 -2.60 -1.67 | 0.04 0.05 0.11 | 0.00 0.00 | 1.97 1.96", "In3 | 1.39 2.73 1.27 | -0.01 0.03 0.01 | 0.01 0.00 | 1.96 1.96", "O11 | -2.03 -3.68 -0.08 | -0.05 -0.07 0.00 | 0.05 0.00 | -1.29 -1.31", "O12 | -2.08 3.55 -2.44 | 0.00 0.01 0.00 | 0.00 0.00 | -1.31 -1.32"]}, "curves_in_HSE06": {"columns": "x | Q in u½Å | the cell's energy in eV above its own minimum, of Al_In–Mg_In(0) | of Al_In–Mg_In(-1). Brackets mark a point that the curve leaves out, as one charge's electrons are changing their state there or before it, and a dash one that wasn't obtained.", "points": ["-1.63 | -4.70 | 2.605 | (5.870)", "-1.21 | -3.48 | 1.404 | 4.365", "-0.80 | -2.30 | 0.607 | 3.063", "-0.40 | -1.16 | 0.152 | 1.949", "0.00 | 0.00 | 0.000 | 1.029", "0.25 | 0.72 | 0.054 | 0.594", "0.50 | 1.44 | 0.206 | 0.271", "0.75 | 2.16 | 0.429 | 0.070", "1.00 | 2.88 | (0.638) | 0.000", "1.36 | 3.91 | (0.820) | 0.155", "1.70 | 4.88 | – | 0.624", "2.02 | 5.81 | – | 1.432", "2.33 | 6.71 | – | 2.646"]}, "host_crystal": {"primitive_cell_Å": ["5.0785 5.0785 5.0785", "5.0785 -5.0785 -5.0785", "-5.0785 5.0785 -5.0785"], "supercell_matrix": [[-1, 1, 0], [-1, -1, -2], [-1, -2, -1]], "nearest_image_Å": 14.4, "means_over_directions_in_r²SCAN": {"optical_permittivity": 4.31, "static_permittivity": 10.5, "mean_longitudinal_optical_phonon_meV": 70}, "masses_of_one_band_and_valley_in_HSE06": {"electron": {"density_of_states": 0.22, "harmonic_mean": 0.22}, "hole": {"density_of_states": 5.0, "harmonic_mean": 4.4}}}, "notes_on_the_results": {"notes_with_values_in_HSE06_unless_they_name_another_method": ["The search for starts, in HSE06 or r²SCAN, met a state well under its own lowest Al_In–Mg_In(0), at this charge or another, in which the host had rearranged further or another defect had formed. That state wasn't taken as a start.", "In the search for starts this pair at -1 lay above its separated parts at every Fermi level, so there it isn't bound, and would last only while they can't move.", "In DD-r²SCAN and HISS the carrier changes its orbital on the defect between the minima. The curves keep to one orbital, so barriers beyond that change are less sure."]}, "run_times": ["HSE06 relaxation and search for lower electronic states in our DFT code, 3 runs (160 atoms): 23 to 32 s each on one H100.", "HSE06 in our DFT code: both charges' relaxations, the points of both curves, and the searches for lower electronic states (160 atoms): 231 s on one H100.", "HSE06 relaxation of the perfect supercell, and band edges in the primitive cell, in our DFT code (160 atoms): 18 s on one H200.", "HSE06 electron–phonon couplings with the band edges in our DFT code (160 atoms): 254 s on one H100.", "DD-r²SCAN in our DFT code: both charges' relaxations, the points of both curves, and the searches for lower electronic states (160 atoms): 332 s on one H100.", "DD-r²SCAN relaxation of the perfect supercell, and band edges in the primitive cell, in our DFT code (160 atoms): 17 s on one H100.", "HISS in our DFT code: both charges' relaxations, the points of both curves, and the searches for lower electronic states (160 atoms): 368 s on one H100.", "HISS relaxation of the perfect supercell, and band edges in the primitive cell, in our DFT code (160 atoms): 38 s on one H200.", "r²SCAN in our DFT code: both charges' relaxations, the points of both curves, and the searches for lower electronic states (160 atoms): 968 s on 32 vCPUs (Intel Xeon 6975P-C).", "r²SCAN relaxation of the perfect supercell, and band edges in the primitive cell, in our DFT code (160 atoms): 28 s on 32 vCPUs (AMD EPYC)."]}